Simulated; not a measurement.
{"defect": "a vacancy of O", "place": "4.2 Å from the electrode's outer plane at interface 1, in the amorphous HfO₂", "stack": "amorphous HfO₂ between TiN(001) electrodes with 5.2 more O per nm²", "series": ["A vacancy of O, in a stack of amorphous HfO₂ between TiN(001) electrodes with 5.2 more O per nm², by its depth"], "model": "The clean cell has 301 atoms and an area of 116 Å², with sides of 10.8 and 10.8 Å. It repeats the electrode and the oxide with no vacuum, so it's a shorted capacitor with two interfaces, whose outer planes of metal are 20.0 Å apart. The electrode is 5 atomic planes of rock-salt TiN(001). It has r²SCAN's lattice. The oxide has 6 O atoms beyond its formula for each interface. So thin a glass lies partly in layers along the electrodes. In r²SCAN this glass's bands lie about 0.3 eV higher in its middle than near its faces, which a charged defect feels, and which the given edges average out. The learned potential PET-MAD melted the oxide and cooled it over 19 ps to its bulk's density, with springs that kept the electrode whole and the layers from mixing. r²SCAN took the lowest of 3 such stacks, tried 14 local disturbances on it (none of the last round lowered it by over 0.06 eV), and relaxed its atoms and period. It is one model, and a real interface has many structures. A barrier comes from a straight line through the oxide's inner potentials, extended towards the metal, though in a glass they can bend. ", "method": "Plane-wave PAW DFT, with waves that fade out about a cutoff of 510 eV and end at 561, a shifted 2×2×1 k-mesh and 0.2 eV of Gaussian smearing, extrapolated to none. The meta-GGA r²SCAN and the screened hybrid HSE06 each relaxed all the atoms, and the meta-GGA LAK is a single point on r²SCAN's structures. Each functional's last run had a search for lower electronic states, and a free spin unless a note says otherwise. A hybrid gives the oxide the widest gap of these, and is the least suited to the metal. The learned potential PET-MAD relaxed 11 starts at this site. r²SCAN relaxed 2 of the resulting forms and the unrelaxed site, and then the lowest with its ions moved as for a higher and a lower charge. HSE06 began from r²SCAN's lowest, from any near rival of another charge, from the unrelaxed site, and with those moves if a level lay near the Fermi level. Before r²SCAN's lowest form was chosen, another learned potential relaxed 64 distortions of the best so far, and r²SCAN relaxed 1 of the new forms that it gave. The lattice is the clean stack's. Every formation energy includes r²SCAN's step to a 4×4×1 mesh, which is +0.14 eV. The oxide's band edges are its bulk's in the same functional, lined up by the potential at its inner atoms. A glass's lie in the tails of its bands. The cell is neutral, so any charge on the defect comes from the electrodes, whose Fermi level sets it. Every value is for this cell's 8.6 × 10¹³ defects per cm², with no correction to a lone defect. Inside the oxide that density favours smaller charges, lowers a positive defect's levels and raises a negative one's. No value has vibrations or temperature.", "known_errors": "Against 10 measured barriers for electrons, in stacks with stoichiometric interfaces, HSE06 was 1.34 eV off on average (42% of their size), mostly too low. That failed our check, as it did no better between like cases than predicting no change. Against 8 measured barriers for electrons, in stacks with oxidised interfaces, HSE06 was 0.80 eV off on average (25% of their size), mostly too low. That failed our check, as it did no better between like cases than predicting no change. A defect's shift of the barrier had the measured sign in 9 of 9 cases in HSE06, as a median over sites, though 7 of those medians were under 0.1 eV. No formation energy or size of a shift was checked. Where this model's barriers differ from a real gate's, a defect inside the oxide can take another charge there, and its energy differs by about its charge times that. In r²SCAN, doubling the cell's area (at one k-point) lowered the formation energies of charged defects inside the oxide by 0.07 to 0.21 eV in HfO₂ (four cases, averaging 3.5% of their mean size) and by 0.4 to 0.5 eV in SiO₂ (three, 23%). It moved two in amorphous Al₂O₃ by −0.1 and +0.7 eV, the second of which had rebuilt the small cell's glass, and two at an interface by up to 0.06 eV. A harder search, from other random starts, agreed within 0.02 eV in 22 of 23 sampled cases, and lowered one O vacancy in a glass by 1.4 eV (23%). Both used only PET-MAD. Further starts from another learned potential lowered 5 of 50 cases by over 0.1 eV, by a median of 0.4 eV (19%) and up to 4.8, and the method says whether this case had those. No search annealed, so a lower form can still be missed, above all in a glass.", "notes": ["In HSE06 and r²SCAN the bonding also changed over 5 Å from the defect (6 bonds), which is particular to this model, and the bands' shifts include that dipole. Atoms there moved by up to 1.0 Å, so in another cell the energy could differ by half an eV or more."], "conventions": "A formation energy exchanges atoms with O₂ molecules. Edges and peaks count from the Fermi level, and the near atoms' places from the defect, with z rising through the oxide from interface 1 to 2. The barrier runs from the Fermi level to the oxide's conduction edge, and HSE06's is for its own relaxed stack. The bands' shift fades towards a far electrode because the two are shorted. The barrier's shift follows that of the bands back to the nearer interface, and a positive one raises the electrode's effective work function. A peak is one in the density of Kohn–Sham states on the oxide's atoms near the defect, between −5 and +2.8 eV, and isn't a charge transition level. An orbital of both spins that lay wholly on those atoms would count as two states. The energy of moving this site's O atom elsewhere is the vacancy's formation energy plus that of the O in its new place, in a separate cell with r²SCAN's structure, so the two don't interact. A negative scavenging energy means that the electrode's interior would take it. An O that is added at the interface often takes another's site and pushes that one along it or into the oxide, so its energy depends on this model's structure.", "the_site_in_the_clean_stack_in_r²SCAN": [{"atom": "O135", "bonds_angstrom": ["Hf 2.17", "Hf 2.19", "Hf 2.19", "Hf 2.32"], "bader_charge": -1.36}], "formation_energy_eV": {"HSE06": 3.28, "LAK": 3.87, "r²SCAN": 3.6}, "scavenging_energies_eV": {"on an inner site of the electrode's N, which is pushed towards the interface or into it": {"HSE06": 3.94, "LAK": 4.49, "r²SCAN": 4.09}}, "moving_its_O_to_the_nearer_interface_eV": {"HSE06": 1.73, "LAK": 2.07, "r²SCAN": 1.77}, "shift_of_that_barrier_eV": {"HSE06": -0.52, "LAK": -0.46, "r²SCAN": -0.45}, "agreement_of_the_functionals": {"formation_energy": "the same sign in all, with a spread of 0.59 eV, or 16% of its mean size", "shift_of_the_barrier": "the same sign in all, with a spread of 0.07 eV, or 15% of its mean size"}, "relaxed_structure": {"HSE06": {"bonds_angstrom": {"Hf201": {"O192": 2.0, "O268": 2.04, "O132": 2.08, "O216": 2.1, "O230": 2.18, "O291": 2.42, "N120": 2.49}, "Hf280": {"O165": 1.98, "O268": 1.99, "O290": 2.1, "O196": 2.17, "O142": 2.21}, "Hf160": {"O236": 1.98, "O223": 2.02, "O275": 2.09}, "Hf187": {"O244": 1.98, "O142": 2.07, "O225": 2.09, "O233": 2.09, "O224": 2.11, "O290": 2.24}}, "distances_across_the_vacancy_angstrom": {"Hf201–Hf280": {"now": 3.64, "clean": 3.02}, "Hf280–Hf187": {"now": 3.36, "clean": 3.33}, "Hf280–Hf160": {"now": 4.02, "clean": 3.39}, "Hf201–Hf187": {"now": 5.19, "clean": 3.52}, "Hf201–Hf160": {"now": 5.53, "clean": 3.62}, "Hf160–Hf187": {"now": 5.42, "clean": 4.26}}, "new_bonds_between_host_atoms_angstrom": {"N120–Hf201": 2.49, "O132–Hf201": 2.08, "O142–Hf280": 2.21, "Hf154–O170": 2.23, "Hf160–O236": 1.98, "Hf176–O292": 2.18, "Hf201–O291": 2.42, "Hf208–O231": 2.72, "O239–Hf270": 2.35}, "broken_bonds_angstrom": {"Hf134–O219": 2.97, "O142–Hf201": 3.29, "O145–Hf199": 2.96, "Hf154–O264": 3.19, "Hf160–O230": 3.69, "Hf160–O282": 3.69, "Hf164–O192": 3.27, "Hf199–O236": 3.27, "Hf211–O253": 3.13}, "largest_move_of_a_host_atom_angstrom": {"within 5 Å": 1.52, "beyond": 1.0}, "near_atoms_angstrom": {"O142": [-0.97, 1.49, 0.86], "Hf280": [1.19, 1.15, 1.24], "O286": [2.18, -0.16, -0.09], "Hf187": [-1.87, -0.16, 1.74], "O290": [0.18, -0.03, 2.65], "O230": [1.08, 1.05], "O268": [1.55, -0.28], "O233": [-2.86, -0.62, -0.04], "O244": [-1.11, -1.97, 1.95], "O282": [-0.86, -1.69, -2.33], "Hf160": [2.52, -2.0, -0.87], "O292": [1.33, -3.12, 0.35], "Hf201": [0.29, 2.99, -1.78], "Hf191": [3.01, 1.22, -1.54], "O192": [-1.51, 2.36, -2.35], "Hf262": [-2.62, -2.14, -1.5], "O252": [-1.31, -3.46, -0.33], "O165": [0.94, 2.52, 2.66], "O196": [3.18, 1.37, 2.08], "O216": [-0.71, 4.03, -0.26], "O275": [3.35, -0.74, -2.31], "O225": [-2.17, 0.99, 3.46], "O223": [1.77, -3.24, -2.28], "O224": [-3.64, -1.02, 2.48], "O291": [2.64, 3.25, -2.33], "O236": [3.97, -2.81, 0.2], "N120": [0.5, 2.92, -4.26], "O132": [0.32, 5.0, -2.29]}}, "r²SCAN": {"bonds_angstrom": {"Hf201": {"O192": 2.01, "O268": 2.04, "O132": 2.08, "O216": 2.09, "O230": 2.19, "O291": 2.42, "N120": 2.5}, "Hf280": {"O165": 1.98, "O268": 1.99, "O290": 2.1, "O286": 2.11, "O196": 2.17, "O142": 2.21}, "Hf160": {"O236": 1.98, "O223": 2.04, "O275": 2.08}, "Hf187": {"O244": 1.98, "O142": 2.08, "O233": 2.08, "O225": 2.09, "O224": 2.11, "O290": 2.24}}, "distances_across_the_vacancy_angstrom": {"Hf201–Hf280": {"now": 3.62, "clean": 3.02}, "Hf280–Hf187": {"now": 3.36, "clean": 3.33}, "Hf280–Hf160": {"now": 4.02, "clean": 3.38}, "Hf201–Hf187": {"now": 5.16, "clean": 3.53}, "Hf201–Hf160": {"now": 5.53, "clean": 3.63}, "Hf160–Hf187": {"now": 5.42, "clean": 4.25}}, "new_bonds_between_host_atoms_angstrom": {"N120–Hf201": 2.5, "O132–Hf201": 2.08, "O142–Hf280": 2.21, "Hf154–O170": 2.2, "Hf160–O236": 1.98, "Hf176–O223": 2.79, "Hf176–O292": 2.19, "Hf201–O291": 2.42, "Hf208–O231": 2.61}, "broken_bonds_angstrom": {"Hf134–O219": 2.96, "O142–Hf201": 3.24, "Hf154–O264": 3.18, "Hf160–O230": 3.68, "Hf160–O282": 3.68, "Hf164–O192": 3.23, "Hf199–O236": 3.26, "Hf211–O253": 3.12}, "largest_move_of_a_host_atom_angstrom": {"within 5 Å": 1.5, "beyond": 0.98}}}, "other_minima_without_the_electronic_search": {"HSE06": [{"eV_higher": 0.24}], "r²SCAN": [{"eV_higher": 0.1}]}, "electrons": {"HSE06": {"those_edges_as_the_layer_of_defects_shifts_them_eV": {"valence": -3.19, "conduction": 2.37}, "peaks_that_it_adds_in_that_gap": "none found", "bader_electrons_gained_by_the_electrode": 0.74, "bader_charges": {"Hf201": 2.71, "Hf280": 2.75, "Hf187": 2.71}, "their_changes_from_the_clean_stack": {"Hf201": -0.01, "Hf280": 0.04, "Hf160": -0.05, "Hf187": -0.04}, "spin_on_the_near_atoms_muB": 0.0, "shift_of_the_oxide's_bands_eV_by_distance_from_that_interface": {"5 Å": -0.35, "8 Å": -0.38, "11 Å": -0.25, "13 Å": -0.21, "16 Å": -0.13}}, "LAK": {"those_edges_as_the_layer_of_defects_shifts_them_eV": {"valence": -2.43, "conduction": 2.15}, "peaks_that_it_adds_in_that_gap": [{"eV": 1.95, "state": "empty", "states_on_the_near_atoms": 0.4, "mostly_on": ["O282", "O192", "O230", "Hf191"]}], "bader_electrons_gained_by_the_electrode": 0.74, "bader_charges": {"Hf201": 2.72, "Hf280": 2.75, "Hf160": 2.72, "Hf187": 2.71}, "their_changes_from_the_clean_stack": {"Hf201": 0.0, "Hf280": 0.04, "Hf160": -0.05, "Hf187": -0.04}, "spin_on_the_near_atoms_muB": 0.0, "shift_of_the_oxide's_bands_eV_by_distance_from_that_interface": {"5 Å": -0.32, "8 Å": -0.33, "11 Å": -0.22, "13 Å": -0.18, "16 Å": -0.11}}, "r²SCAN": {"those_edges_as_the_layer_of_defects_shifts_them_eV": {"valence": -2.35, "conduction": 2.1}, "peaks_that_it_adds_in_that_gap": [{"eV": 1.88, "state": "empty", "states_on_the_near_atoms": 0.4, "mostly_on": ["O282", "O192", "O230", "Hf191"]}], "bader_electrons_gained_by_the_electrode": 0.72, "bader_charges": {"Hf201": 2.67, "Hf280": 2.71, "Hf160": 2.68, "Hf187": 2.66}, "their_changes_from_the_clean_stack": {"Hf201": 0.0, "Hf280": 0.04, "Hf160": -0.05, "Hf187": -0.04}, "spin_on_the_near_atoms_muB": 0.0, "shift_of_the_oxide's_bands_eV_by_distance_from_that_interface": {"5 Å": -0.32, "8 Å": -0.31, "11 Å": -0.22, "13 Å": -0.17, "16 Å": -0.1}}}, "run_times": ["search of the defect's forms with the learned potential PET-MAD, 5 runs (300 to 302 atoms): 137 to 512 s each on 16 vCPUs (AMD EPYC, Intel Xeon).", "relaxation with r²SCAN, 22 runs (300 to 302 atoms): 154 to 1,149 s each on 16 vCPUs (AMD EPYC, Intel Xeon).", "single point with r²SCAN, 12 runs (300 to 302 atoms): 286 to 1,299 s each on 32 vCPUs (AMD EPYC).", "relaxation with r²SCAN, 6 runs (300 atoms): 478 to 1,798 s each on 32 vCPUs (AMD EPYC, Intel Xeon).", "relaxations with a learned potential, and not DFT, 5 runs (300 to 302 atoms): 12 to 16 s each on one shared H100.", "single point with HSE06, 6 runs (300 to 302 atoms): 207 to 475 s each on one H200.", "relaxation with HSE06, 4 runs (300 to 301 atoms): 49 to 224 s each on one H200.", "single point with LAK, 6 runs (300 to 302 atoms): 704 to 1,753 s each on 32 vCPUs (AMD EPYC, Intel Xeon).", "survey of an interstitial's places with the learned potential PET-MAD, 2 runs (302 atoms): 104 to 164 s each on 16 vCPUs (Intel Xeon).", "single point with PBEsol, 5 runs (300 to 302 atoms): 631 to 1,056 s each on 32 vCPUs (AMD EPYC).", "single point with HSE06 (302 atoms): 306 s on one H100."]}